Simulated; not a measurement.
{"formula": "LaFeSb2", "space_group": "Pmma", "property": "magnetic ground state among collinear orders", "method": {"name": "r²SCAN", "program": "dft", "known_error": "On metals of V to Ni other than oxides and halides in our tests, it told rightly whether a magnet has a net moment or is an antiferromagnet in 82 of 96, made strong magnets' net moments 14% too large on average, and gave moments to 13 of 22 that have no magnetic order. Its competing phases and elements may have used any of our builds. Put on one zero, their energies agreed within 0.13 meV per atom in nine of ten, but about one magnetic run in fifty ended in another state."}, "notes": ["The moments are spins alone, and a site's is that within a sphere whose radius is about 0.4 of its atom's shortest bond.", "The values with spin–orbit coupling rest on a further run, with no atom moved and the spins started along c. All the others leave it out.", "r²SCAN puts the magnetic metals Cr, Fe and Co too low in energy beside many of their compounds, so one that has been made can seem unstable, most of all where that element is among its competing phases.", "Plain r²SCAN's moments in the antiferromagnetic metals that we tested were about right where the measured ones are large, but 1 to 2 μB too high where those are about 2 μB or less. Plain r²SCAN also gives moments, small or large, to many metals that have no magnetic order."], "caution": "Some of these results are doubtful; see the notes after them.", "structure": {"cell": {"a": 6.076, "b": 6.141, "c": 10.972}, "sites": [["La", "2e", 0.25, 0, 0.2624], ["La", "2f", 0.25, 0.5, 0.7317], ["Fe", "4g", 0, 0.2887, 0], ["Sb", "2e", 0.25, 0, 0.8689], ["Sb", "2f", 0.25, 0.5, 0.1627], ["Sb", "4h", 0, 0.2472, 0.5]], "relaxed_in": "r²SCAN", "starting_structure": "a calculated one from the Open Quantum Materials Database"}, "values": {"magnetic_order": "antiferromagnetic", "kind_of_order_is_decided_in_this_method": true, "net_moment_μB_per_formula_unit": 0.0, "site_moments_μB": {"Fe": [3.02, -3.02]}, "with_spin_orbit": {"sizes_of_spin_moments_μB": {"Fe": 3.02}}, "without_it_on_the_same_k_points": {"sizes_of_spin_moments_μB": {"Fe": 3.02}}, "list_of_orders": [{"order": "parallel spins", "energy_meV_per_magnetic_atom": 0}, {"order": "spins opposed in none of the Fe–Fe pairs at 3.02 Å, none at 4.28 Å and all at 11.13 Å", "energy_meV_per_magnetic_atom": 5.0}, {"order": "the ground state's order (spins opposed in 1/4 of the Fe–Fe pairs at 3.02 Å, half at 4.28 Å and none at 11.13 Å)", "energy_meV_per_magnetic_atom": 62}, {"order": "spins opposed in half of the Fe–Fe pairs at 3.02 Å, all at 4.28 Å and all at 11.13 Å", "energy_meV_per_magnetic_atom": 104}, {"order": "spins opposed in all of the Fe–Fe pairs at 3.02 Å, none at 4.28 Å and none at 11.13 Å", "energy_meV_per_magnetic_atom": 219}]}, "ground_state": {"method": "r²SCAN", "program": "dft", "energy_above_hull_meV_per_atom": 78}, "notes_on_the_results": {"notes": ["By their coarse meshes of k-points, the list's energies can be several meV off.", "The crystal's relaxation began in space group P4/nmm with 8 atoms in the primitive cell, and didn't keep that symmetry.", "Spins are parallel out to 3.04 Å, and opposed in all of the Fe–Fe pairs at 3.55 Å and in none at 4.00 Å. The spins form (010) layers 2.6 to 3.5 Å apart, two up and two down. In the usual tetragonal axes of the undistorted crystal, they are (110) layers.", "This is the lowest state found from ten collinear starts. The list's distances and energies, per Fe, are from rougher runs with fewer k-points, on the structure to which parallel spins first relaxed. With the two compared states relaxed and with the full k-points, this state lies 33 meV per Fe below parallel spins. The list leaves out further states, from +105 up.", "This order ends lower than in the list, after a relaxation that strains the crystal by up to 1.5% and shifts atoms by up to 0.23 Å.", "Parallel spins gain 14.8 meV per Fe by a distortion that changes the crystal's symmetry, to which an opposed order led, and the comparison allows for that."]}}